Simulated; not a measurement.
{"formula": "Ag3PS4", "space_group": "Pmn2_1", "property": "point defect", "of": {"defect": "Ni on Ag's site", "site": ["Ag", "4b", 0.2245, 0.3006, 0.4476]}, "method": {"name": "r²SCAN supercell at one k-point, searched from several starting structures in PBEsol, corrected for its size, and set against HSE06's band edges", "program": "VASP 6.6.1, with our DFT code for the band edges and the permittivity, and pydefect 0.10.1 for the correction", "known_error": "Twenty-nine levels of Ti to Cu, nearly all in tetrahedral semiconductors, were 0.2 eV from measured ones on average, but both in gaps of over 3.5 eV were 0.8 too high; formation energies were 0.5 eV off for Schottky and Frenkel pairs, nearly all in halides, and a like calculation of neutral oxygen vacancies was 0.8 eV off."}, "notes": ["Where Ni has a partly filled d or f shell, its levels are less sure, since r²SCAN misplaces such a shell.", "The remaining notes are on the crystal's structure and ground state.", "r²SCAN puts Cu's and Ag's filled d levels too high, so such a compound's gap is typically 0.6 to 1.1 eV too narrow, and can close."], "caution": "Some of these results are doubtful; see the notes after them.", "values": {"host_band_gap_eV": 2.24, "stable_charges": [1, 0, -1], "transition_levels": [{"charges": "+1/0", "above_valence_band_eV": 0.67, "below_conduction_band_eV": 1.57}, {"charges": "0/-1", "above_valence_band_eV": 1.83, "below_conduction_band_eV": 0.41}], "formation_energy_with_fermi_level_at_valence_band_top_eV": {"+1": 0.18, "0": 0.85, "-1": 2.68}, "formation_energy_with_fermi_level_in_mid_gap_eV": 0.85, "growth_for_these_energies": {"favours_the_defect": "most", "chemical_potentials_from_elements_at_0_K_eV": {"Ni": -0.64, "Ag": -0.1}, "in_equilibrium_with": ["solid Ni₃S₄ from the Materials Project", "solid NiPS₃ from the Materials Project", "solid NiPS (structure by analogy)"]}, "unpaired_electrons": {"+1": 2, "0": 1, "-1": 0}, "capture_of_a_carrier": {"charge_before": 1, "captures": "electron", "zero_phonon_line_eV": 1.57, "relaxation_energy_eV": 0.18, "mean_phonon_energy_meV": 37, "huang_rhys_factor": 4.9, "classical_barrier_to_nonradiative_capture_eV": 2.65, "emission_peak_if_radiative_eV": 1.39, "emission_width_at_300_K_eV": 0.25}}, "structure": {"cell": {"a": 7.64, "b": 6.902, "c": 6.518}, "sites": [["Ag", "2a", 0, 0.1469, 0], ["Ag", "4b", 0.2245, 0.3006, 0.4476], ["P", "2a", 0, 0.806, 0.4711], ["S", "2a", 0, 0.0776, 0.6022], ["S", "2a", 0, 0.8084, 0.157], ["S", "4b", 0.2202, 0.6577, 0.5694]], "relaxed_in": "r²SCAN", "starting_structure": "a measured one from the Crystallography Open Database"}, "ground_state": {"method": "r²SCAN", "program": "our DFT code", "energy_above_hull_meV_per_atom": 0, "magnetic_order": "none"}, "notes_on_the_results": {"notes": ["Charges from +3 to −1 were calculated, in a supercell of 48 atoms whose images lie 9.5 Å apart. There, at one mean-value k-point, away from Γ, VASP relaxed 22 defect structures with PBEsol, and then, with r²SCAN, the best at each charge that the defect held. A relaxation stops, often at its first step in the second functional, once it is predicted to gain under 4 meV more in the first or 8 meV in the second, and that gain is counted. One that runs out of steps may have up to 50 meV left. The size correction (after Kumagai and Oba) uses a static permittivity of 8.8 to 9.7 by axis. Of two sites it is on the one that is lowest at a charge of +1, by 0.17 eV in PBEsol. Its other charges were started only there, and on another site its levels may differ.", "Aligned by the mean electrostatic potential, HSE06's valence-band top lies 0.50 eV below r²SCAN's, and its conduction-band bottom 0.24 eV above r²SCAN's, whose gap is 1.51 eV with the supercell's settings. Unless it is said below, a deep level stays put while those edges move, so its depth changes by that edge's shift.", "At a charge of +1, with two unpaired electrons and 76% of the atoms' spin on one Ni, it has 4 S at 2.29 to 2.40 Å, where Ag had 4 S at 2.52 to 2.62 Å, and lies 0.3 Å off the site. At a charge of 0, with one unpaired electron and 88% of the atoms' spin on one Ni, it has 4 S at 2.28 to 2.37 Å, where Ag had 4 S at 2.52 to 2.62 Å. At a charge of −1, it has 4 S at 2.22 to 2.27 Å, where Ag had 4 S at 2.52 to 2.62 Å.", "At a charge of +1 the defect can capture an electron from the conduction-band bottom, which frees 1.57 eV. The atoms then move, by 2.7 amu^½ Å in mass-weighted distance, and give 0.18 eV to phonons, so the emission peaks at 1.39 eV. Of that relaxation, 0.08 eV is the correction for the cell's size, mostly for the ions' polarisation beyond it. The motion and its forces are only those within the cell. By the forces that set off that motion, the phonons' mean energy is 37 meV, and so the Huang–Rhys factor is 4.9. That makes the band 0.19 eV wide at half its height in the cold, and 0.25 eV at 300 K. The two states' parabolas cross 2.7 eV up, which is the classical barrier to capture without light. Any error in HSE06's gap passes into these energies. Stiff modes rule the phonons' mean energy, so the Huang–Rhys factor is a lower bound. This isn't the light of a transition within Ni's own d or f shells, which wasn't calculated. In our tests in GaN, this method's emission peaks were 0.15 to 0.9 eV too low.", "Places off the site weren't searched at a charge of +1, and so small an ion may lie lower at one. Only the nearest neighbours are listed, so longer bonds may be left out."]}, "run_times": {"this_property": ["Our DFT code, r²SCAN single point (16 atoms, 36 k-points): 15 s on 4 vCPUs (AMD EPYC).", "Our DFT code, HSE06 single point (16 atoms, 36 k-points): 75 s on 16 vCPUs (AMD EPYC).", "Our DFT code, r²SCAN single point with band energies (16 atoms, 54 k-points, bands at 4 k-points): 18 s on 4 vCPUs (AMD EPYC).", "Our DFT code, r²SCAN DFPT Γ-point phonons, permittivity and Born charges with their ground state (16 atoms, 48 k-points, further k-points of its own for the field's response): 1.9 min on 16 vCPUs (AMD EPYC).", "pydefect, finite-size charge corrections, 23 runs: 2 to 3 s each on 4 vCPUs (Intel Xeon), summing to 50 s.", "Its runs, timed or not, include those on the perfect crystal, and any on an element, but not those behind its hull of competing phases."]}}